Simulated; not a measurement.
{"formula": "Cu5(SeO3)4Cl2", "space_group": "P2_1/c", "property": "magnetic ground state among collinear orders", "method": {"name": "r²SCAN", "program": "dft", "known_error": "On insulators without a U in our tests, it told rightly whether a magnet has a net moment or is an antiferromagnet in 124 of 135, missed measured ordered moments by 0.4 μB on average, and gave an order to 9 of 22 that really have none. Its competing phases and elements may have used any of our builds. Put on one zero, their energies agreed within 0.13 meV per atom in nine of ten, but about one magnetic run in fifty ended in another state."}, "notes": ["The moments are spins alone, and a site's is that within a sphere whose radius is about 0.4 of its atom's shortest bond.", "A label such as Cu1 counts that element's sites, in the structure's order."], "caution": "Some of these results are doubtful; see the notes after them.", "structure": {"cell": {"a": 10.891, "b": 8.346, "c": 7.572, "beta": 90.95}, "sites": [["Cu", "2a", 0, 0, 0], ["Cu", "4e", 0.1326, 0.1337, 0.6646], ["Cu", "4e", 0.3583, 0.5066, 0.9212], ["Se", "4e", 0.122, 0.6903, 0.8306], ["Se", "4e", 0.3217, 0.098, 0.0058], ["Cl", "4e", 0.4632, 0.6157, 0.1585], ["O", "4e", -0.0001, 0.7315, 0.4537], ["O", "4e", 0.0213, 0.5398, 0.7561], ["O", "4e", 0.2011, 0.0331, 0.8782], ["O", "4e", 0.2005, 0.5978, 0.9957], ["O", "4e", 0.2802, 0.2107, 0.5633], ["O", "4e", 0.2841, 0.5091, 0.6885]], "relaxed_in": "r²SCAN", "starting_structure": "a measured one from the Crystallography Open Database"}, "values": {"magnetic_order": "antiferromagnetic", "kind_of_order_is_decided_in_this_method": true, "net_moment_μB_per_formula_unit": 0.0, "site_moments_μB": {"Cu1": [0.67, -0.67], "Cu2": [0.64, -0.64], "Cu3": [0.63, -0.63], "Cl": [0.13, -0.13], "O2": [0.12, -0.12], "O3": [0.04, -0.04], "O4": [0.06, -0.06], "O5": [0.05, -0.05], "O6": [0.06, -0.06]}, "list_of_orders": [{"order": "the ground state's order (spins opposed in none of the Cu1–Cu2 pairs at 3.16 Å, none of the Cu3–Cu3 pairs at 3.29 Å and all of the Cu2–Cu3 pairs at 3.30 Å)", "energy_meV_per_magnetic_atom": -23}, {"order": "spins opposed in none of the Cu1–Cu2 pairs at 3.16 Å, all of the Cu3–Cu3 pairs at 3.29 Å and all of the Cu2–Cu3 pairs at 3.30 Å", "energy_meV_per_magnetic_atom": -20}, {"order": "spins opposed in none of the Cu1–Cu2 pairs at 3.16 Å, half of the Cu3–Cu3 pairs at 3.29 Å and 3/4 of the Cu2–Cu3 pairs at 3.30 Å", "energy_meV_per_magnetic_atom": -19.4}, {"order": "spins opposed in all of the Cu1–Cu2 pairs at 3.16 Å, none of the Cu3–Cu3 pairs at 3.29 Å and all of the Cu2–Cu3 pairs at 3.30 Å", "energy_meV_per_magnetic_atom": -16.7}, {"order": "parallel spins", "energy_meV_per_magnetic_atom": 0}]}, "ground_state": {"method": "r²SCAN", "program": "dft", "energy_above_hull_meV_per_atom": 0}, "notes_on_the_results": {"notes": ["By their coarse meshes of k-points, the list's energies can be several meV off.", "Spins are parallel out to 3.29 Å, and opposed in all of the Cu2–Cu3 pairs at 3.31 Å and in all of the Cu1–Cu2 pairs at 3.60 Å.", "This is the lowest state found from 80 collinear starts. The list's distances and energies, per Cu, are from rougher runs with fewer k-points, on the structure relaxed from parallel spins. With the two compared states relaxed and with the full k-points, this state lies 24 meV per Cu below parallel spins. The list leaves out further states, from −18.9 up.", "Without a U, the gap in r²SCAN of a compound with moments on an open d shell can be several times too narrow."]}}